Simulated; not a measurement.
{"formula": "BaRhIrZn", "space_group": "R3m", "property": "Mössbauer parameters", "of": {"nucleus": "193Ir"}, "method": {"name": "r²SCAN", "program": "dft", "known_error": "These runs use the DFT code's usual PAW data, as the ground state did."}, "notes": ["The hyperfine field rests on the calculated magnetic order, leaves out its orbital and dipolar parts, which can be as large, and isn't given as a value. It has hardly been tested at this nucleus, and may be several times off.", "Spin–orbit coupling is left out, which can move the gradients at and beside Ir. In our tests it moved some heavy elements' by next to nothing, and Bi's in Bi₂Se₃ by over half.", "The gradients are those of the magnetic state, whose order, uneven filling of the orbitals or slight distortion can give a site a gradient or an asymmetry that the structure's symmetry forbids.", "The remaining notes are on the crystal's structure and ground state.", "The magnetic orders were compared without spin–orbit coupling, which is strong on Rh, and can change which is lowest."], "caution": "The crystal's structure or ground state is in some doubt; see the notes after the results.", "values": {"sites": {"Ir": {"isomer_shift_mm_per_s": 0.91, "quadrupole_splitting_mm_per_s": 2.28, "Vzz_1e21_V_per_m2": 14.8, "asymmetry": 0, "Vzz_axis": "along c", "contact_hyperfine_field_T": null}}}, "structure": {"cell": {"a": 4.403, "c": 16.685}, "sites": [["Ba", "3a", 0, 0, 0], ["Rh", "3a", 0, 0, 0.1843], ["Ir", "3a", 0, 0, 0.5086], ["Zn", "3a", 0, 0, 0.8153]], "relaxed_in": "r²SCAN", "starting_structure": "a calculated one from the Alexandria database"}, "ground_state": {"method": "r²SCAN", "program": "dft", "energy_above_hull_meV_per_atom": 86, "magnetic_order": "ferromagnetic", "kind_of_order_is_decided_in_this_method": false}, "notes_on_the_results": {"notes": ["The parameters are for atoms at rest. Velocities are for the γ ray of 73 keV. The splitting has the sign of eQVzz, for the ground level's tabulated quadrupole moment Q of +751 mb (Stone, IAEA, INDC(NDS)-0833, 2021).", "At Ir the calculation gives a contact hyperfine field of −9.0 T, counted as positive along the crystal's net spin moment.", "By Löwdin's projections in the DFT code, Ir's d orbitals hold 8.18 electrons, and dxy + dx²−y² − (dxz + dyz)/2 − dz² is −0.33, with z along the axis of Vzz. These counts move charge from anions to cations, so they compare only between sites with like neighbours, and to about 0.03 electron. A positive imbalance makes Vzz more positive, but uneven p orbitals, which aren't counted, often outweigh it.", "The isomer shift is against Ir metal, from the density at the nucleus by a straight line that is fitted to the measured shifts of 7 sites. So few sites make the known error itself unsure, and five of them are complex ions, which we calculated in salts of our own choice.", "The remaining notes are on the crystal's structure and ground state.", "The magnetic order is undecided, since the lowest states are too close to rank with confidence. DFT often gives a metal weak moments that the real one lacks, so this one's may not be real."]}, "run_times": {"this_property": ["r²SCAN single point with electric field gradients (4 atoms, 12,800 k-points, spin-polarised): 2.8 min on 16 vCPUs (Intel Xeon).", "r²SCAN single point with electric field gradients on a coarser k-mesh as a check (4 atoms, 5,324 k-points, spin-polarised): 4.7 min on 4 vCPUs (Intel Xeon).", "r²SCAN single point (4 atoms, 2,704 k-points, spin-polarised): 66 s on 16 vCPUs (Intel Xeon).", "Together these used 82 vCPU-minutes."]}}